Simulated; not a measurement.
{"formula": "Hf3TiO8", "space_group": "I-42m", "property": "surface energy and band edges", "of": {"face": "(0 0 1)", "terminations": ["2 O, with HfTi at 0.95 Å beneath it as cut", "2 O, with 2 Hf at 0.97 Å beneath it as cut"]}, "method": {"name": "r²SCAN on a slab, with HSE06 for the band edges that are marked so", "program": "dft", "known_error": "In our tests on ten faces, ionisation energies were on average 0.4 eV off in HSE06 and 0.8 in r²SCAN, and up to 1.1 and 1.7 too low (MgO), and seven faces' affinities 0.3 and 0.4 eV off on average, and up to 0.9 and 1.2; the surface energy is untested."}, "notes": ["The band edges are the crystal's own, and leave out the face's states in the gap, which either side may hold.", "The cut breaks 23.9 Hf–O (2.20 to 2.43 Å) and 8.0 Ti–O (2.64 Å) bonds per nm², for the two new faces together.", "The slab's two sides differ, so its energy and stress are their means, and any pair of numbers is in the order of the terminations.", "The slab is bare and stoichiometric. A learned potential (PET-OMat) chose its cut and starting positions, from which r²SCAN relaxed it, with its middle held. A reconstruction may have been missed.", "The values leave out spin–orbit coupling.", "The remaining notes are on the crystal's structure and ground state.", "In a wide-gap oxide of Ti, V, Nb, Ta, Mo or W, the gap in r²SCAN is typically 0 to 15% below the measured edge of absorption, by our tests."], "values": {"mean_surface_energy_J_per_m2": 1.33, "ionisation_energy_eV": [8.05, 8.11], "electron_affinity_eV": [4.17, 4.23], "ionisation_energy_hse06_eV": [8.78, 8.85], "electron_affinity_hse06_eV": [3.62, 3.69], "filled_surface_states_above_valence_top_eV": 0.48, "mean_tensile_surface_stress_averaged_over_directions_N_per_m": 3.0, "outer_atoms_move_out_from_slab_middle_A": [{"O": -0.04}, {"O": -0.02}]}, "structure": {"cell": {"a": 5.012, "c": 10.408}, "sites": [["Hf", "2a", 0, 0, 0], ["Hf", "4d", 0, 0.5, 0.25], ["Ti", "2b", 0, 0, 0.5], ["O", "8i", 0.208, 0.208, 0.1572], ["O", "8i", 0.2238, 0.2238, 0.4084]], "relaxed_in": "r²SCAN", "starting_structure": "an ordered model of a disordered alloy, made by putting other elements into a structure from the Materials Project or the Crystallography Open Database and relaxing it with the learned potential PET-OMat", "slab": {"atoms": 36, "thickness_A": 15.6, "surface_cell": {"a": 5.01, "b": 5.01, "gamma": 90.0}}}, "ground_state": {"method": "r²SCAN", "program": "dft", "energy_above_hull_meV_per_atom": 35, "magnetic_order": "none"}, "run_times": {"this_property": ["The learned potential PET-OMat, first guess at the structure, which DFT may not use (12 atoms): 8 s on 4 vCPUs (AMD EPYC).", "The learned potential PET-OMat, screening and relaxations of candidate slabs, 3 runs (at most 128 atoms): from 98 s (1 face) to 6.0 min (12 faces) on 16 vCPUs (Intel Xeon), summing to 9.6 min.", "r²SCAN single point, 10 runs: from 12 s (12 atoms, 80 k-points) to 68 s (48 atoms, 12 k-points, cell with vacuum) on 4 vCPUs, summing to 4.7 min.", "r²SCAN single point, 5 runs (cell with vacuum): from 22 s (36 atoms, 16 k-points) to 49 s (72 atoms, 12 k-points) on 16 vCPUs (AMD EPYC), summing to 3.3 min.", "r²SCAN relaxation in a fixed cell, 2 runs (cell with vacuum): 28 s (24 atoms, 16 k-points, 5 steps) and 52 s (48 atoms, 9 k-points, 6 steps) on 4 vCPUs.", "r²SCAN relaxation in a fixed cell, 4 runs (cell with vacuum): from 19 s (36 atoms, 16 k-points, 5 steps) to 89 s (72 atoms, 9 k-points, 8 steps) on 16 vCPUs, summing to 4.2 min.", "r²SCAN single point with band energies, 3 runs (cell with vacuum): from 28 s (36 atoms, 16 k-points, bands at 24 k-points) to 97 s (72 atoms, 12 k-points, bands at 16 k-points) on 16 vCPUs (AMD EPYC), summing to 3.6 min.", "r²SCAN single point with band energies (12 atoms, 75 k-points, bands at 1 k-point): 9 s on 4 vCPUs (AMD EPYC).", "HSE06 single point with band energies (12 atoms, 75 k-points, bands at 5 k-points): 29 s on 16 vCPUs (AMD EPYC).", "HSE06 single point, 3 runs (cell with vacuum): from 1.7 min (24 atoms, 9 k-points) to 11 min (48 atoms, 4 k-points) on 16 vCPUs (AMD EPYC), summing to 22 min.", "Together these used 12 vCPU-hours.", "These runs were for 3 cuts of its faces together."]}}